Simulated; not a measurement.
{"formula": "BaGd2PdO5", "space_group": "P4/mbm", "property": "magnetic ground state among collinear orders", "method": {"name": "r²SCAN", "program": "dft", "known_error": "On compounds whose moments are Gd's in our tests, it told rightly whether a magnet has a net moment or is an antiferromagnet in 74 of 88, and gave a net moment to 14 of the 68 antiferromagnets. Its competing phases and elements may have used one too. Put on one zero, their energies agreed within 0.13 meV per atom in nine of ten, but about one magnetic run in fifty ended in another state."}, "notes": ["The moments are spins alone, and a site's is that within a sphere whose radius is about 0.4 of its atom's shortest bond.", "The gap in r²SCAN is typically 20 to 30% too narrow, by our tests."], "caution": "Some of these results are doubtful; see the notes after them.", "structure": {"cell": {"a": 6.608, "c": 5.882}, "sites": [["Ba", "2a", 0, 0, 0], ["Gd", "4h", 0.1736, 0.6736, 0.5], ["Pd", "2d", 0, 0.5, 0], ["O", "2b", 0, 0, 0.5], ["O", "8k", 0.3586, 0.8586, 0.2548]], "relaxed_in": "r²SCAN", "starting_structure": "a measured one from the Crystallography Open Database"}, "values": {"magnetic_order": "antiferromagnetic", "kind_of_order_is_decided_in_this_method": true, "net_moment_μB_per_formula_unit": 0.0, "site_moments_μB": {"Gd": [6.84, -6.84]}, "list_of_orders": [{"order": "spins opposed in none of the Gd–Gd pairs at 3.25 Å, all at 3.45 Å, none at 4.89 Å and all at 5.88 Å", "energy_meV_per_magnetic_atom": -2.9}, {"order": "the ground state's order (spins opposed in none of the Gd–Gd pairs at 3.25 Å, all at 3.45 Å, none at 4.89 Å and none at 5.88 Å)", "energy_meV_per_magnetic_atom": -2.9}, {"order": "spins opposed in none of the Gd–Gd pairs at 3.25 Å, half at 3.45 Å, all at 4.89 Å and all at 5.88 Å", "energy_meV_per_magnetic_atom": -2.0}, {"order": "spins opposed in none of the Gd–Gd pairs at 3.25 Å, half at 3.45 Å, all at 4.89 Å and none at 5.88 Å", "energy_meV_per_magnetic_atom": -1.9}, {"order": "parallel spins", "energy_meV_per_magnetic_atom": 0}]}, "ground_state": {"method": "r²SCAN", "program": "dft", "energy_above_hull_meV_per_atom": 0}, "notes_on_the_results": {"notes": ["By their coarse meshes of k-points, the list's energies can be several meV off.", "Spins are parallel out to 3.25 Å, and opposed in all of the Gd–Gd pairs at 3.45 Å and in none at 4.89 Å. The spins form (100) layers 1.0 to 2.3 Å apart, two up and two down. The pairs that O bridges at over 140° are Gd–O–Gd at 4.89 Å (180°), all parallel.", "This is the lowest state found from 11 collinear starts. The list's distances and energies, per Gd, are from rougher runs with fewer k-points, on the structure relaxed from parallel spins. With the full k-points, and relaxed only where that promised a gain, this state lies 2.9 meV per Gd below parallel spins. Relaxing this order promised next to no gain, so its structure is the one to which the parallel start relaxed. The list leaves out further states, from −1.4 up."]}}